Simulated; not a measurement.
{"formula": "Nb2Co2Ni", "space_group": "Immm", "property": "Bader charges", "method": {"name": "r²SCAN, with Bader's analysis of the density", "program": "our DFT code", "known_error": "In our tests on over 100 crystals, our DFT code's and VASP's mean charges of an element differed by 0.01 e in the median, and by about 0.3 e at most, in perchlorates, where our DFT code's match a calculation with all the electrons."}, "notes": ["A Bader charge is not an oxidation state: in a salt it's usually smaller, and in an alloy it also counts how the atoms share the space.", "Our own script averages the atoms' charges, and gives any maximum of the density on a bond between two like atoms of a non-metal or metalloid to those atoms.", "Electrons between the atoms, as in an electride, count as an atom's unless the density has a maximum there.", "The remaining notes are on the crystal's structure and ground state.", "r²SCAN puts the magnetic metals Cr, Fe and Co too low in energy beside many of their compounds, so one that has been made can seem unstable, most of all where that element is among its competing phases.", "r²SCAN can give a metal moments that are too large, or that the real one lacks, and can choose the wrong order."], "values": {"mean_charges_e": {"Nb": 1.08, "Co": -0.83, "Ni": -0.51}, "mean_basin_volumes_Å3": {"Nb": 14.2, "Co": 13.3, "Ni": 13.1}}, "structure": {"cell": {"a": 3.931, "b": 4.839, "c": 7.16}, "sites": [["Nb", "4i", 0, 0, 0.2925], ["Co", "4g", 0, 0.2722, 0], ["Ni", "2b", 0, 0.5, 0.5]], "relaxed_in": "r²SCAN", "starting_structure": "a calculated one from the Alexandria database"}, "ground_state": {"method": "r²SCAN", "program": "our DFT code", "energy_above_hull_meV_per_atom": 134, "magnetic_order": "antiferromagnetic"}, "run_times": {"this_property": ["Our DFT code, r²SCAN single point with Bader charges (10 atoms, 640 k-points, spin-polarised): 51 s on 16 vCPUs (Intel Xeon)."]}}